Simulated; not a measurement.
{"formula": "RbMgCrF6", "space_group": "Imma", "property": "magnetic ground state among collinear orders", "method": {"name": "r²SCAN+U (U = 1 eV on Cr)", "program": "dft", "known_error": "On oxides and halides with a U in our tests, it told rightly whether a magnet has a net moment or is an antiferromagnet in 158 of 184, missed measured ordered moments by 0.3 μB on average, and gave an order to 10 of 11 that really have none. Its competing phases and elements may have used any of our builds. Put on one zero, their energies agreed within 0.13 meV per atom in nine of ten, but about one magnetic run in fifty ended in another state."}, "notes": ["The moments are spins alone, and a site's is that within a sphere whose radius is about 0.4 of its atom's shortest bond.", "In our tests on five chlorides and bromides, the gap in r²SCAN with a U was up to 1.5 eV too narrow. We have tested no fluoride, whose gap may be several eV too narrow."], "caution": "Some of these results are doubtful; see the notes after them.", "structure": {"cell": {"a": 7.179, "b": 7.221, "c": 10.258}, "sites": [["Rb", "4e", 0, 0.25, 0.6044], ["Mg", "4c", 0.25, 0.25, 0.25], ["Cr", "4a", 0, 0, 0], ["F", "4e", 0, 0.25, 0.3206], ["F", "4e", 0, 0.25, 0.9337], ["F", "16j", 0.1912, 0.0515, 0.122]], "relaxed_in": "r²SCAN+U (U = 1 eV on Cr)", "starting_structure": "a calculated one from the Alexandria database"}, "values": {"magnetic_order": "ferromagnetic", "kind_of_order_is_decided_in_this_method": false, "net_moment_μB_per_formula_unit": 3.0, "magnetisation_T": 0.26, "site_moments_μB": {"Cr": 2.4}, "list_of_orders": [{"order": "parallel spins", "energy_meV_per_magnetic_atom": 0}, {"order": "spins opposed in none of the Cr–Cr pairs at 3.61 Å, half at 6.26 Å and all at 7.18 Å", "energy_meV_per_magnetic_atom": 0.0}, {"order": "spins opposed in none of the Cr–Cr pairs at 3.61 Å, all at 6.26 Å and none at 7.18 Å", "energy_meV_per_magnetic_atom": 0.1}, {"order": "spins opposed in half of the Cr–Cr pairs at 3.61 Å, half at 6.26 Å and all at 7.18 Å", "energy_meV_per_magnetic_atom": 0.6}, {"order": "spins opposed in all of the Cr–Cr pairs at 3.61 Å, none at 6.26 Å and none at 7.18 Å", "energy_meV_per_magnetic_atom": 0.9}]}, "ground_state": {"method": "r²SCAN+U", "program": "dft", "energy_above_hull_meV_per_atom": 0}, "notes_on_the_results": {"notes": ["By their coarse meshes of k-points, the list's energies can be several meV off.", "The lowest orders that were compared lie within 1 meV per magnetic atom of each other, so in this method the crystal would order only below about 10 K, if at all, unless other pairs of spins couple more strongly.", "The magnetic order is undecided, since the lowest states are too close to rank with confidence. One of them has opposed spins and no net moment, and the values are for another.", "This is the lowest state found from ten collinear starts. The list's distances and energies, per Cr, are from rougher runs with fewer k-points, on the structure relaxed from parallel spins. With the full k-points, and relaxed only where that promised a gain, the best other state lies within 0.1 meV per Cr of it. In the rougher runs, an opposed order at +0.9 meV per Cr has a gap in r²SCAN+U that is 0.40 eV wider than parallel spins'. The list leaves out further states, from +0.6 up."]}}